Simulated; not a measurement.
{"formula": "SrTiF6", "space_group": "R-3", "property": "relaxed structure and formation energy", "method": {"name": "r²SCAN", "program": "dft", "known_error": "On oxides and halides in our tests, it missed measured formation enthalpies by 0.07 eV per atom and volumes by 1% on average. Its competing phases and elements may have used any of our builds. Put on one zero, their energies agreed within 0.13 meV per atom in nine of ten, but about one magnetic run in fifty ended in another state."}, "notes": ["A learned potential took the relaxation's first steps, and DFT finished it. No distortion of lower symmetry was looked for, except any that an order of spins or orbitals brings, so the crystal may be unstable against one.", "The hull is built from a list of measured and predicted phases of these elements, in the same method. Most of those were relaxed by a learned potential and then loosely by DFT, which in a few left the potential's cell as it was.", "In our tests the cohesive energies of 22 transition metals missed by 0.4 eV per atom on average, and a compound carries its elements' errors in proportion.", "The formation energy is relative to fcc Sr (ferromagnetic in r²SCAN, unlike the real metal; the moments lower that metal by about 8 meV per Sr atom), ω-Ti (lower in r²SCAN than its usual form) and F₂ molecules.", "The gap of a halide in r²SCAN is typically 25 to 35% too narrow, by our tests."], "structure": {"cell": {"a": 5.594, "c": 15.029}, "sites": [["Sr", "3a", 0, 0, 0], ["Ti", "3b", 0, 0, 0.5], ["F", "18f", 0.0492, 0.4074, 0.2389]], "relaxed_in": "r²SCAN", "before_relaxation": {"source": "a guess, made by putting other elements into another crystal's structure, and relaxing or resizing it with learned potentials", "space_group": "R-3", "cell": {"a": 5.828, "c": 15.244}, "sites": [["Sr", "3a", 0, 0, 0], ["Ti", "3b", 0, 0, 0.5], ["F", "18f", 0.0417, 0.4527, 0.2379]]}}, "values": {"formation_energy_eV_per_atom": -3.913, "energy_above_hull_meV_per_atom": 13, "cohesive_energy_eV_per_atom": 5.38, "band_gap_eV": 5.56, "gap_is_direct": false, "least_direct_gap_eV": 5.62, "density_g_per_cm3": 3.05, "volume_Å3_per_atom": 16.97, "magnetic_order": "none", "dimensions_of_bonding": 3, "is_polar": false, "nearest_neighbours_Å": {"Ti–F": 1.87, "Sr–F": 2.42}, "neighbours": {"Sr": "6 F at 2.42 Å [SrF₆ octahedron]", "Ti": "6 F at 1.87 Å [TiF₆ octahedron]", "F": "1 Ti at 1.87 Å and 1 Sr at 2.42 Å"}, "lowest_mixture_of_other_formulas": [{"formula": "TiF4", "space_group": "Pnma", "share_of_atoms": 0.625, "formation_energy_eV_per_atom": -3.623, "structure_is_from": "the Materials Project"}, {"formula": "SrF2", "space_group": "Fm-3m", "share_of_atoms": 0.375, "formation_energy_eV_per_atom": -4.24, "structure_is_from": "the Materials Project"}], "energy_above_that_mixture_meV_per_atom": -59}, "notes_on_the_results": {"notes": ["Through its 6 F, Sr shares corners with 6 Ti. Through its 6 F, Ti shares corners with 6 Sr.", "The crystal lies 13 meV per atom above another structure of this formula, one built by analogy with a form of BaTiF₆, in space group R-3m. That structure has a formation energy of −3.926 eV per atom and 12.9 Å³ per atom, and is listed with 8 atoms in its primitive cell. On its own mesh of k-points, that structure's gap is 4.9 eV in r²SCAN.", "No moments survive from a start with parallel spins.", "The band gap is indirect, from the zone-boundary point k = (0.5, 0, 0.5) to the zone-boundary point k = (0, 0.5, 1). The least direct gap lies at a point near k = (0.15, 0.19, 0.47). Here k is in the reciprocal axes of the conventional cell."]}, "run_times": {"relaxation_and_ground_state": ["The learned potential PET-MAD, first guess at the structure, which DFT may not use (8 atoms): 12 s on 4 vCPUs (AMD EPYC).", "r²SCAN single point, 2 runs (8 atoms): 8 s (4×4×4 k-mesh, spin-polarised) and 8 s (7×7×7 k-mesh) on 4 vCPUs (AMD EPYC).", "r²SCAN relaxation (8 atoms, 4×4×4 k-mesh, 15 steps): 17 s on 4 vCPUs (AMD EPYC).", "r²SCAN single point with band energies, 3 runs (8 atoms, 4×4×4 k-mesh): from 6 s (bands at 19 k-points) to 10 s (bands at 90 k-points) on 4 vCPUs (AMD EPYC), summing to 24 s.", "Together these used 4.6 vCPU-minutes."]}}